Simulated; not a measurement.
{"series": "dissociative adsorption, as the crystal changes (reaction: Zn(CH₃)₂(g) → ZnCH₃* + CH₃*; face: (111)B-2×2; cover of the other sites: none; at two atoms of one trimer (bare As and bare As))", "what_changes": "the crystal", "about": "These values are gathered from the members' own records, and the series may have further members that aren't given here. A pair of members is compared in the methods that have both. The methods disagree on it if two put it in opposite orders, each by more than any stated margin, and it's otherwise too close to tell if one is within that margin. Signs are counted likewise. A percentage is null where the mean size is within the margin. Agreement between methods doesn't show that they're right.", "quantities": [{"quantity": "the adsorption energy, in eV", "methods_and_checks": ["Plane-wave PAW DFT on slabs in the DFT code, with no zero-point terms. A learned potential proposed the structures, r²SCAN+rVV10 converged them, and any other method is a single point on those. This sort of step missed our check against measurements. Against 3 measured activation energies of hydrides' and HCl's sticking on Si(001) and Ge(001), with zero-point terms added and the lowest of our mechanisms for each, r²SCAN+rVV10 was off by 0.33 eV on average (98% of their mean size), and too low in each. On the same structures the error was 0.26 eV (77%) in HSE06-D3(BJ), 0.21 eV (62%) in rev-vdW-DF2, 0.19 eV (57%) in RPBE. An apparent activation energy of sticking is only a rough measure of the saddle's energy from the gas. RPBE has no dispersion term, so can put a state that dispersion binds, as it does a large adsorbed molecule, far too high. The methods' agreement is therefore also counted without it."], "members": [{"member": "GaAs", "note": "In its lowest product a fragment is also bonded to a further atom of the surface, and other members may have missed such a form.", "r²SCAN+rVV10": -0.37, "HSE06-D3(BJ)": -0.52, "rev-vdW-DF2": -0.25, "RPBE": 0.5}, {"member": "InAs", "note": "Its own record lists a doubt. In its lowest product a fragment is also bonded to a further atom of the surface, and other members may have missed such a form.", "r²SCAN+rVV10": -0.53, "HSE06-D3(BJ)": -0.66, "rev-vdW-DF2": -0.38, "RPBE": 0.41}], "agreement": {"margin": 0.03, "all methods but RPBE": {"on_each_member's_sign": {"agree": 2, "disagree": 0}, "on_each_pair's_order": {"agree": 1, "disagree": 0}}, "all methods": {"on_each_member's_sign": {"agree": 0, "disagree": 2}, "on_each_pair's_order": {"agree": 1, "disagree": 0}}, "HSE06-D3(BJ) against r²SCAN+rVV10": {"on_each_member's_sign": {"agree": 2, "disagree": 0}, "on_each_pair's_order": {"agree": 1, "disagree": 0}, "mean_difference": -0.14, "mean_absolute_difference_as_percent_of_the_mean_size": 31.1, "mean_absolute_difference_in_changes_between_members_as_percent_of_their_mean_size": 12.5}, "rev-vdW-DF2 against r²SCAN+rVV10": {"on_each_member's_sign": {"agree": 2, "disagree": 0}, "on_each_pair's_order": {"agree": 1, "disagree": 0}, "mean_difference": 0.135, "mean_absolute_difference_as_percent_of_the_mean_size": 30.0, "mean_absolute_difference_in_changes_between_members_as_percent_of_their_mean_size": 18.8}, "RPBE against r²SCAN+rVV10": {"on_each_member's_sign": {"agree": 0, "disagree": 2}, "on_each_pair's_order": {"agree": 1, "disagree": 0}, "mean_difference": 0.905, "mean_absolute_difference_as_percent_of_the_mean_size": 201.1, "mean_absolute_difference_in_changes_between_members_as_percent_of_their_mean_size": 43.7}}}, {"quantity": "the reaction energy, in eV", "methods_and_checks": ["Plane-wave PAW DFT on slabs in the DFT code, with no zero-point terms. A learned potential proposed the structures, r²SCAN+rVV10 converged them, and any other method is a single point on those. This sort of step missed our check against measurements. Against 3 measured activation energies of hydrides' and HCl's sticking on Si(001) and Ge(001), with zero-point terms added and the lowest of our mechanisms for each, r²SCAN+rVV10 was off by 0.33 eV on average (98% of their mean size), and too low in each. On the same structures the error was 0.26 eV (77%) in HSE06-D3(BJ), 0.21 eV (62%) in rev-vdW-DF2, 0.19 eV (57%) in RPBE. An apparent activation energy of sticking is only a rough measure of the saddle's energy from the gas. RPBE has no dispersion term, so can put a state that dispersion binds, as it does a large adsorbed molecule, far too high. The methods' agreement is therefore also counted without it."], "members": [{"member": "GaAs", "note": "In its lowest product a fragment is also bonded to a further atom of the surface, and other members may have missed such a form.", "r²SCAN+rVV10": -1.06, "HSE06-D3(BJ)": -1.32, "rev-vdW-DF2": -0.77, "RPBE": 0.02}, {"member": "InAs", "note": "Its own record lists a doubt. In its lowest product a fragment is also bonded to a further atom of the surface, and other members may have missed such a form.", "r²SCAN+rVV10": -0.99, "HSE06-D3(BJ)": -1.2, "rev-vdW-DF2": -0.69, "RPBE": 0.04}], "agreement": {"margin": 0.03, "all methods but RPBE": {"on_each_member's_sign": {"agree": 2, "disagree": 0}, "on_each_pair's_order": {"agree": 1, "disagree": 0}}, "all methods": {"on_each_member's_sign": {"agree": 0, "disagree": 1, "too_close_to_tell": 1}, "on_each_pair's_order": {"agree": 0, "disagree": 0, "too_close_to_tell": 1}}, "HSE06-D3(BJ) against r²SCAN+rVV10": {"on_each_member's_sign": {"agree": 2, "disagree": 0}, "on_each_pair's_order": {"agree": 1, "disagree": 0}, "mean_difference": -0.235, "mean_absolute_difference_as_percent_of_the_mean_size": 22.9, "mean_absolute_difference_in_changes_between_members_as_percent_of_their_mean_size": 71.4}, "rev-vdW-DF2 against r²SCAN+rVV10": {"on_each_member's_sign": {"agree": 2, "disagree": 0}, "on_each_pair's_order": {"agree": 1, "disagree": 0}, "mean_difference": 0.295, "mean_absolute_difference_as_percent_of_the_mean_size": 28.8, "mean_absolute_difference_in_changes_between_members_as_percent_of_their_mean_size": 14.3}, "RPBE against r²SCAN+rVV10": {"on_each_member's_sign": {"agree": 0, "disagree": 1, "too_close_to_tell": 1}, "on_each_pair's_order": {"agree": 0, "disagree": 0, "too_close_to_tell": 1}, "mean_difference": 1.06, "mean_absolute_difference_as_percent_of_the_mean_size": 102.9, "mean_absolute_difference_in_changes_between_members_as_percent_of_their_mean_size": 71.4}}}]}